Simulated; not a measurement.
{"formula": "C12H10N2S2", "space_group": "P2_1", "property": "orbital make-up of the electronic states", "method": {"name": "r²SCAN+rVV10, with Löwdin's projections of the states", "program": "our DFT code", "known_error": "In our tests on 61 crystals, our DFT code and VASP agreed within 0.05 eV on a centre and 1 point on a share nine times in ten, but another choice of orbitals often changes a share by 10 to 60% of itself, and typically moves a centre by 0.1 eV, or by 0.3 for an early metal's d and 0.7 for a metal's p."}, "notes": ["Our DFT code projects the states on free atoms' orbitals, made orthogonal by Löwdin's method, and our own script averages over energy, so counts and shares are approximate.", "A shell's centre is the mean energy of the middle 80% of its filled states, over all its element's atoms, and its marks are the means around their 10% and 90% points. Its count includes its share of the bonds, so a formally empty shell has one too.", "What a shell has below the lowest energy that is counted, as in the 2s bands of N, O and F, is left out, so its count can be short.", "Energies are from the valence-band top, and states are counted down to −12 eV. A shell may have gaps between its marks, so its centre is a mean and needn't be a level. Weight in a distant band can pull a mark far out, and the centre too.", "The shares of the highest filled and the lowest empty state are means over any states that are degenerate with them. Those within 0.3 eV can differ, since a flatter band nearby can outweigh that state.", "The rest of the states lies in shells that aren't named, such as most elements' outer s, or in no orbital, as between the atoms.", "The remaining notes are on the crystal's structure and ground state.", "In a crystal of molecules, the gap in r²SCAN+rVV10 was typically 35 to 45% narrower than by G₀W₀ in our tests."], "structure": {"cell": {"a": 5.431, "b": 7.451, "c": 13.935, "beta": 97.55}, "sites": [["C", "2a", 0.0211, 0, 0.2273], ["C", "2a", 0.0527, 0.8991, 0.0452], ["C", "2a", 0.0927, 0.9795, 0.3311], ["C", "2a", 0.1242, 0.8527, 0.4964], ["C", "2a", 0.1741, 0.1082, 0.1662], ["C", "2a", 0.1984, 0.4056, 0.9184], ["C", "2a", 0.2095, 0.3973, 0.2656], ["C", "2a", 0.2876, 0.2761, 0.2011], ["C", "2a", 0.3069, 0.0302, 0.3893], ["C", "2a", 0.3247, 0.9579, 0.4837], ["C", "2a", 0.3561, 0.5542, 0.2754], ["C", "2a", 0.4545, 0.0504, 0.7807], ["H", "2a", 0.0322, 0.899, 0.9662], ["H", "2a", 0.0491, 0.375, 0.3026], ["H", "2a", 0.0887, 0.7807, 0.5605], ["H", "2a", 0.1517, 0.775, 0.0699], ["H", "2a", 0.3015, 0.5259, 0.9461], ["H", "2a", 0.3115, 0.2896, 0.9438], ["H", "2a", 0.3251, 0.6661, 0.3219], ["H", "2a", 0.3163, 0.1536, 0.786], ["H", "2a", 0.4491, 0.1125, 0.3641], ["H", "2a", 0.4789, 0.9816, 0.5397], ["N", "2a", 0.1624, 0.4066, 0.8134], ["N", "2a", 0.1993, 0.0546, 0.0803], ["S", "2a", 0.0861, 0.3403, 0.6059], ["S", "2a", 0.4586, 0.8583, 0.8474]], "relaxed_in": "r²SCAN+rVV10", "starting_structure": "a measured one from the Crystallography Open Database"}, "values": {"filled_shells": {"C 2p": {"electrons_per_atom": 2.8, "centre_eV": -4.97, "lower_mark_eV": -9.2, "upper_mark_eV": -0.9}, "H 1s": {"electrons_per_atom": 0.7, "centre_eV": -5.92, "lower_mark_eV": -9.6, "upper_mark_eV": -3.0}, "N 2p": {"electrons_per_atom": 3.6, "centre_eV": -3.24, "lower_mark_eV": -8.5, "upper_mark_eV": -0.2}, "S 3p": {"electrons_per_atom": 3.7, "centre_eV": -3.33, "lower_mark_eV": -7.2, "upper_mark_eV": -1.0}}, "shares_within_0.3_eV_of_the_valence_band_top_percent": {"C 2p": 44, "N 2p": 38, "H 1s": 6, "S 3p": 3, "the rest": 8}, "shares_within_0.3_eV_of_the_conduction_band_bottom_percent": {"C 2p": 49, "N 2p": 38, "S 3p": 6, "H 1s": 3, "the rest": 4}, "shares_of_the_highest_filled_state_percent": {"N 2p": 48, "C 2p": 30, "H 1s": 7, "S 3p": 4, "the rest": 12}, "shares_of_the_lowest_empty_state_percent": {"C 2p": 47, "N 2p": 39, "S 3p": 6, "H 1s": 4, "the rest": 4}}, "ground_state": {"method": "r²SCAN+rVV10", "program": "our DFT code", "energy_above_hull_meV_per_atom": 268, "magnetic_order": "none"}, "run_times": {"this_property": ["Our DFT code, r²SCAN+rVV10 single point with density of states (52 atoms, 60 k-points, 352-point k-mesh for the density of states): 2.8 min on 16 vCPUs (AMD EPYC)."]}}